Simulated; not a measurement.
{"formula": "La2Fe", "space_group": "C2/m", "property": "plasma frequency and Fermi velocity", "method": {"name": "r²SCAN", "program": "The DFT code and BoltzTraP2 26.3.1", "known_error": "In our tests on 28 metals, its plasma frequencies missed the measured ones by 13% in the median and were mostly too high, most of all in the magnets Fe and FeSn, at 1.7 and 2.6 times the measured."}, "notes": ["BoltzTraP2 interpolated the bands from 1772 irreducible k-points. The sums over the Fermi surface are at 300 K, without spin–orbit coupling. The plasma frequency is Drude's, unscreened. All electrons are taken to have one mean free path λ, which isn't calculated. Correlations that make electrons heavier are left out.", "These are the figures of the magnetic order that is given, and can change much with that order.", "The remaining notes are on the crystal's structure and ground state.", "r²SCAN puts the magnetic metals Cr, Fe and Co too low in energy beside many of their compounds, so one that has been made can seem unstable, most of all where that element is among its competing phases.", "r²SCAN can give a metal moments that are too large, or that the real one lacks, and can choose the wrong order."], "caution": "The crystal's structure or ground state is in some doubt; see the notes after the results.", "structure": {"cell": {"a": 13.082, "b": 3.937, "c": 8.948, "beta": 128.96}, "sites": [["La", "4i", 0.0886, 0, 0.382], ["La", "4i", 0.3224, 0, 0.9157], ["Fe", "4i", 0.3973, 0, 0.3438]], "relaxed_in": "r²SCAN", "starting_structure": "a calculated one from the Alexandria database"}, "values": {"plasma_frequency_eV": 2.54, "rms_fermi_velocity_1e5_m_per_s": 2.77, "resistivity_times_mean_free_path_1e-16_ohm_m2": 23.0, "lowest_plasma_frequency_eV": 1.97, "highest_plasma_frequency_eV": 3.0, "resistivity_times_mean_free_path_along_best_axis_1e-16_ohm_m2": 16.9, "resistivity_times_mean_free_path_along_worst_axis_1e-16_ohm_m2": 36.3, "spin_polarisation_of_current_percent": 7}, "ground_state": {"method": "r²SCAN", "program": "dft", "energy_above_hull_meV_per_atom": 176, "magnetic_order": "ferromagnetic", "kind_of_order_is_decided_in_this_method": false}, "notes_on_the_results": {"notes": ["The plasma frequency is 3.00 eV along b, 2.56 at 2° from the normal to the ab plane and 1.97 at 2° from a, with a root mean square of 2.54.", "The resistivity times λ is 16.9 × 10⁻¹⁶ Ω m² along b, 22.7 at 3° from the normal to the ab plane and 36.3 at 3° from a, with a harmonic mean of 23.0.", "The mean plasma frequency is 1.86 eV for the majority spin and 1.74 eV for the minority spin, which add in squares. In these sums the two spins have 0.55 and 0.42 states per eV and atom, with root-mean-square velocities of 2.69 and 2.86 × 10⁵ m/s. With one relaxation time, the current's spin polarisation is 7%, in favour of the majority spin.", "The remaining notes are on the crystal's structure and ground state.", "The crystal's relaxation began in space group P-1 with 6 atoms in the primitive cell, and ended within 0.03 Å of the higher symmetry of space group C2/m.", "The magnetic order is undecided, since the lowest states are too close to rank with confidence."]}, "run_times": {"this_property": ["r²SCAN single point with band energies, 6 runs (6 atoms, 576 k-points, spin-polarised): from 29 s (bands at 320 k-points) to 86 s (bands at 886 k-points) on 16 vCPUs, summing to 6.2 min.", "BoltzTraP2, band interpolation and Boltzmann transport, 3 runs (6 atoms): from 6 s (13 bands, 242 irreducible k-points) to 21 s (14 bands, 1,772 irreducible k-points) on 4 vCPUs (AMD EPYC), summing to 35 s.", "Together these used 1.7 vCPU-hours."]}}